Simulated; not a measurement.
{"material": "amorphous Ho₂Si₂O₇ on Si", "family": "amorphous insulators on silicon, germanium and other cubic channels", "design": {"channel": "Si", "host": "Si", "guest": "Ho", "share": 0.5, "nitrogen": 0}, "what": "one periodic stack of amorphous Ho₂Si₂O₇ and Si(001), with two interfaces", "formula": "Ho22O93Si110", "method": "A stack is periodic, with two abrupt interfaces on Si(001), and has no native oxide, interlayer, hydrogen or fixed charge. The insulator has just enough extra anions to take the electrons of the faces' cut bonds. The insulator was melted and quenched between the faces by the learned potential PET-MAD, with every mass set to 25 u, under restraints that keep the channel whole, its back bonds free of anions, the anions apart and the film unpolarised. Then r²SCAN relaxed it for up to about eight steps at one k-point, with the channel's inner planes held, and lined up the two sides by the potentials at their atoms. The insulator's edges are medians over 6 cells of the glass alone, which PET-MAD quenched and r²SCAN relaxed. They are from PBE0 with 1/ε∞ of exact exchange, in one snapshot of PET-MAD's zero-point and 300 K vibrations. The channel's edges are HSE06's at r²SCAN's lattice, with the valence edge raised as spin–orbit coupling raises r²SCAN's. The code is our DFT code, but for the channel's lattice and spin–orbit shift and the glass's ε∞, which are VASP's.", "check_against_measurements": {"summary": "This method failed its check, against internal photoemission from one group on 12 channels and photoemission from seven groups on silicon. Between channels, a change in the insulator's conduction edge over the channel's valence edge was 0.68 eV off (root mean square), where 0.5 was allowed and predicting no change gives 0.70. A change of insulator was 0.69 eV off for electrons, against 0.64, and 0.87 for holes, against 0.92. Without silica, both were about twice as far off as predicting no change. Against internal photoemission, the conduction edges of insulators other than silica lay 0.5 eV too low on silicon, on average, and 0.5 eV too high on germanium. Barriers for holes were 0.7 eV too high on average, and Al₂O₃'s and HfO₂'s on silicon 0.9 to 2.3 eV too high. Nine of the alloy channels weren't compared, SiGe among them. The channel's gap, which the barrier for electrons subtracts, is unchecked, as are the density, the permittivity and the bonds.", "properties": {}}, "known_limit": "Where our DFT code holds a lanthanide's 4f shell in the core, it uses pslibrary's PAW files with an added f projector. That projector was set by agreement with VASP, so a repeat in VASP isn't wholly independent.", "caveats": ["The potential feels no long-range field, and it sets where the ions near the interface end up, and so the interface's dipole. Melting eight pairs again in r²SCAN moved their mean barriers by up to 0.7 eV, and the standard errors leave that out.", "A stack has a gap if r²SCAN gives it over 0.3 eV at its one k-point. The others are averaged in, and the mean is unsound if they are the majority.", "The learned potential treated Ho as Y. DFT has Ho with its 4f shell in the core, so the edges leave out any 4f levels.", "By our own rule, a cell is partly crystallised if its cations' strongest Bragg peak is over half a perfect crystal's. Glassy ones have 0.15 to 0.4 of it, and some lie between.", "The hybrid's gaps of these glasses can miss those of real films by about 2 eV either way. Silica's is 9.9 eV against a measured 8.9 (Afanas'ev and Stesmans, 2000)."], "against_photoemission": "This very pair wasn't compared. In the check's Si₀.₆Hf₀.₄O₂ on Si, the insulator's conduction edge over the channel's valence edge is 0.28 eV above one group's measured value, and the barrier for holes is 1.22 eV above one group's measured value. In the check's SiO₂ on Si, the insulator's conduction edge over the channel's valence edge is 0.11 eV below the median of 3 series of measurements (whose values span 0.2 eV), and the barrier for holes is 1.13 eV above the median of 5 series of measurements (whose values span 0.5 eV). This design may miss by another amount.", "this_stack": {"electron_barrier_ev": 1.584, "hole_barrier_ev": 4.599, "r2scan_gap_at_one_k_point_ev": 1.224}, "mean_of_all_stacks": {"electron_barrier_ev": 2.072, "hole_barrier_ev": 4.111, "percent_with_a_gap": 100.0}, "partly_crystallised": false, "strongest_bragg_peak_of_the_cations": 0.164, "mean_atom_of_the_channel_faces": {"bonds_to_insulator_anions": 2.062, "bonds_to_insulator_cations": 0.0, "bonds_along_the_face": 0.0, "share_with_under_four_bonds": 0.0}, "largest_force_left_ev_angstrom": 0.109, "quench_ps": 13.8, "structure_from_learned_potential": {"lattice_angstrom": [[10.88, 0.0, 0.0], [0.0, 10.88, 0.0], [0.0, 0.0, 31.649]], "sites_fractional": [["Si", 0.9732, 0.9936, 0.4304], ["Si", 0.2855, 0.2731, 0.4249], ["Si", 0.9763, 0.4884, 0.4297], ["Si", 0.2763, 0.7718, 0.434], ["Si", 0.473, 0.9896, 0.4292], ["Si", 0.7827, 0.2673, 0.4293], ["Si", 0.4857, 0.4869, 0.4251], ["Si", 0.7852, 0.765, 0.4327], ["Si", 0.1251, 0.3782, 0.3897], ["Si", 0.3774, 0.125, 0.3817], ["Si", 0.1278, 0.8807, 0.3926], ["Si", 0.3735, 0.6306, 0.3865], ["Si", 0.6303, 0.3716, 0.3878], ["Si", 0.877, 0.1277, 0.3833], ["Si", 0.6289, 0.8755, 0.393], ["Si", 0.876, 0.6261, 0.3847], ["Si", 0.006, 0.2534, 0.3437], ["Si", 0.2457, 0.9983, 0.3438], ["Si", 0.0059, 0.7545, 0.3453], ["Si", 0.2481, 0.5024, 0.3447], ["Si", 0.5067, 0.2514, 0.3426], ["Si", 0.7463, 0.9987, 0.3448], ["Si", 0.5044, 0.7544, 0.3456], ["Si", 0.749, 0.5003, 0.3436], ["Si", 0.125, 0.125, 0.3008], ["Si", 0.375, 0.375, 0.3008], ["Si", 0.125, 0.625, 0.3008], ["Si", 0.375, 0.875, 0.3008], ["Si", 0.625, 0.125, 0.3008], ["Si", 0.875, 0.375, 0.3008], ["Si", 0.625, 0.625, 0.3008], ["Si", 0.875, 0.875, 0.3008], ["Si", 0.0, 0.0, 0.2578], ["Si", 0.25, 0.25, 0.2578], ["Si", 0.0, 0.5, 0.2578], ["Si", 0.25, 0.75, 0.2578], ["Si", 0.5, 0.0, 0.2578], ["Si", 0.75, 0.25, 0.2578], ["Si", 0.5, 0.5, 0.2578], ["Si", 0.75, 0.75, 0.2578], ["Si", 0.125, 0.375, 0.2148], ["Si", 0.375, 0.125, 0.2148], ["Si", 0.125, 0.875, 0.2148], ["Si", 0.375, 0.625, 0.2148], ["Si", 0.625, 0.375, 0.2148], ["Si", 0.875, 0.125, 0.2148], ["Si", 0.625, 0.875, 0.2148], ["Si", 0.875, 0.625, 0.2148], ["Si", 0.0, 0.25, 0.1719], ["Si", 0.25, 0.0, 0.1719], ["Si", 0.0, 0.75, 0.1719], ["Si", 0.25, 0.5, 0.1719], ["Si", 0.5, 0.25, 0.1719], ["Si", 0.75, 0.0, 0.1719], ["Si", 0.5, 0.75, 0.1719], ["Si", 0.75, 0.5, 0.1719], ["Si", 0.125, 0.125, 0.1289], ["Si", 0.375, 0.375, 0.1289], ["Si", 0.125, 0.625, 0.1289], ["Si", 0.375, 0.875, 0.1289], ["Si", 0.625, 0.125, 0.1289], ["Si", 0.875, 0.375, 0.1289], ["Si", 0.625, 0.625, 0.1289], ["Si", 0.875, 0.875, 0.1289], ["Si", 0.0021, 0.0011, 0.0861], ["Si", 0.2472, 0.2503, 0.0824], ["Si", 0.0039, 0.4972, 0.0846], ["Si", 0.2465, 0.7498, 0.0868], ["Si", 0.4971, 0.0102, 0.0847], ["Si", 0.7492, 0.2498, 0.0848], ["Si", 0.5069, 0.4957, 0.0869], ["Si", 0.7482, 0.7478, 0.0867], ["Si", 0.1265, 0.3775, 0.0363], ["Si", 0.3741, 0.131, 0.0364], ["Si", 0.1183, 0.8697, 0.0431], ["Si", 0.3823, 0.628, 0.0479], ["Si", 0.6211, 0.3692, 0.0417], ["Si", 0.8808, 0.1259, 0.042], ["Si", 0.6289, 0.8839, 0.046], ["Si", 0.8677, 0.6155, 0.0444], ["Si", 0.9702, 0.2734, 0.9949], ["Si", 0.266, 0.9685, 0.0013], ["Si", 0.9729, 0.756, 0.0026], ["Si", 0.2909, 0.4883, 0.0023], ["Si", 0.4301, 0.2559, 0.9756], ["Si", 0.7765, 0.9747, 0.0015], ["Si", 0.4851, 0.7766, 0.0069], ["Si", 0.7558, 0.4822, 0.9979], ["Ho", 0.148, 0.2732, 0.9018], ["Si", 0.6283, 0.0731, 0.6213], ["O", 0.3476, 0.9705, 0.8818], ["O", 0.2571, 0.3619, 0.7404], ["O", 0.4922, 0.0721, 0.4727], ["O", 0.5535, 0.2354, 0.9461], ["Si", 0.5582, 0.8399, 0.7396], ["Ho", 0.5726, 0.3165, 0.6845], ["O", 0.5567, 0.3965, 0.5938], ["Ho", 0.4037, 0.7869, 0.8429], ["Ho", 0.3682, 0.4113, 0.8121], ["O", 0.7462, 0.4163, 0.6741], ["Si", 0.2591, 0.3326, 0.6898], ["Ho", 0.6011, 0.6565, 0.5161], ["O", 0.0039, 0.4439, 0.5585], ["O", 0.2883, 0.869, 0.6414], ["O", 0.8869, 0.5767, 0.7185], ["O", 0.7652, 0.192, 0.4741], ["O", 0.9083, 0.541, 0.6366], ["Si", 0.5763, 0.1706, 0.7906], ["O", 0.4264, 0.9066, 0.7258], ["O", 0.1947, 0.0658, 0.607], ["Si", 0.4862, 0.6438, 0.6755], ["Si", 0.3985, 0.16, 0.4989], ["Ho", 0.6793, 0.5356, 0.6171], ["O", 0.9156, 0.2139, 0.5403], ["O", 0.3332, 0.6642, 0.8881], ["O", 0.7679, 0.7069, 0.4797], ["Ho", 0.7325, 0.7432, 0.9299], ["O", 0.474, 0.2721, 0.5218], ["Si", 0.2078, 0.9681, 0.9045], ["Si", 0.9675, 0.1297, 0.8097], ["O", 0.0986, 0.6636, 0.8387], ["Si", 0.8626, 0.1203, 0.5046], ["O", 0.8779, 0.3782, 0.4415], ["O", 0.9787, 0.0668, 0.4765], ["O", 0.8569, 0.6846, 0.8775], ["O", 0.0584, 0.4525, 0.8973], ["O", 0.1549, 0.2181, 0.6811], ["Ho", 0.4665, 0.578, 0.9246], ["O", 0.3103, 0.2599, 0.8517], ["Si", 0.5011, 0.2752, 0.5728], ["O", 0.3254, 0.6208, 0.8004], ["O", 0.7909, 0.0083, 0.5266], ["O", 0.6689, 0.1489, 0.6628], ["O", 0.3813, 0.3835, 0.4357], ["Ho", 0.7046, 0.7217, 0.8239], ["Ho", 0.1048, 0.8692, 0.5947], ["O", 0.0314, 0.9964, 0.8049], ["O", 0.6504, 0.1032, 0.8797], ["Si", 0.7691, 0.9059, 0.5634], ["O", 0.1313, 0.846, 0.8929], ["Ho", 0.8983, 0.4949, 0.8617], ["O", 0.928, 0.4797, 0.7921], ["O", 0.8876, 0.7243, 0.7872], ["O", 0.3745, 0.8684, 0.9913], ["Ho", 0.1014, 0.5318, 0.6148], ["O", 0.0966, 0.6103, 0.7583], ["O", 0.1522, 0.2505, 0.5538], ["Si", 0.2878, 0.9125, 0.7473], ["O", 0.2603, 0.86, 0.5538], ["O", 0.6952, 0.5211, 0.8243], ["O", 0.143, 0.0809, 0.8802], ["O", 0.5856, 0.7217, 0.8796], ["O", 0.4962, 0.005, 0.6306], ["Si", 0.2344, 0.7629, 0.673], ["O", 0.3836, 0.2539, 0.6806], ["O", 0.5995, 0.1652, 0.582], ["O", 0.7447, 0.3595, 0.8807], ["O", 0.6013, 0.2085, 0.7423], ["Ho", 0.2409, 0.0877, 0.8147], ["O", 0.7162, 0.5517, 0.9541], ["O", 0.9095, 0.1849, 0.7666], ["O", 0.6748, 0.9199, 0.727], ["Ho", 0.7745, 0.0874, 0.721], ["O", 0.7346, 0.0255, 0.956], ["Si", 0.2601, 0.7238, 0.5318], ["O", 0.5424, 0.5471, 0.4663], ["O", 0.2002, 0.8245, 0.7182], ["O", 0.2104, 0.9975, 0.9545], ["Ho", 0.3187, 0.0643, 0.6677], ["O", 0.0786, 0.2268, 0.8192], ["Si", 0.0137, 0.2976, 0.5652], ["Si", 0.6357, 0.409, 0.85], ["Ho", 0.1446, 0.6375, 0.9116], ["Ho", 0.0611, 0.3493, 0.7643], ["O", 0.931, 0.1175, 0.6777], ["Ho", 0.451, 0.842, 0.5902], ["Si", 0.0104, 0.2326, 0.6655], ["O", 0.8577, 0.8497, 0.9855], ["O", 0.0021, 0.2806, 0.617], ["Si", 0.879, 0.4754, 0.681], ["O", 0.2188, 0.4372, 0.6574], ["O", 0.366, 0.2412, 0.595], ["O", 0.1157, 0.7188, 0.6457], ["O", 0.5485, 0.726, 0.9641], ["O", 0.8999, 0.8272, 0.5674], ["O", 0.0199, 0.6916, 0.9607], ["O", 0.5392, 0.6964, 0.6302], ["Ho", 0.7549, 0.2108, 0.932], ["O", 0.739, 0.98, 0.6078], ["O", 0.9912, 0.2187, 0.9475], ["Si", 0.2556, 0.1597, 0.5733], ["O", 0.3385, 0.6606, 0.6794], ["O", 0.5823, 0.302, 0.8172], ["O", 0.7422, 0.5777, 0.5552], ["O", 0.2355, 0.7223, 0.481], ["O", 0.1364, 0.667, 0.557], ["O", 0.5035, 0.4441, 0.8711], ["Si", 0.746, 0.0467, 0.8465], ["Si", 0.9451, 0.6059, 0.7644], ["O", 0.5504, 0.8074, 0.7901], ["O", 0.4136, 0.4032, 0.987], ["O", 0.4519, 0.1095, 0.8075], ["O", 0.3813, 0.877, 0.4441], ["O", 0.2798, 0.8863, 0.7972], ["O", 0.8837, 0.8766, 0.44], ["O", 0.8464, 0.363, 0.9823], ["O", 0.2808, 0.2031, 0.4707], ["O", 0.6376, 0.8344, 0.5543], ["O", 0.7849, 0.9049, 0.851], ["O", 0.6929, 0.0775, 0.7991], ["O", 0.2512, 0.0542, 0.7392], ["O", 0.27, 0.552, 0.9567], ["O", 0.8723, 0.1297, 0.8504], ["Ho", 0.9221, 0.6251, 0.5273], ["O", 0.0101, 0.5626, 0.4715], ["Si", 0.1786, 0.5956, 0.8026], ["O", 0.1752, 0.4491, 0.8133], ["Ho", 0.4521, 0.1556, 0.8869], ["O", 0.3234, 0.2295, 0.939], ["O", 0.5205, 0.5024, 0.6752], ["O", 0.331, 0.0845, 0.5369], ["Ho", 0.9857, 0.8317, 0.8423], ["O", 0.4, 0.6805, 0.5437], ["O", 0.9744, 0.3612, 0.6941], ["O", 0.5573, 0.7094, 0.7145]]}, "structure_after_r2scan": {"lattice_angstrom": [[10.88, 0.0, 0.0], [0.0, 10.88, 0.0], [0.0, 0.0, 31.649]], "sites_fractional": [["Si", 0.9718, 0.9879, 0.4301], ["Si", 0.2835, 0.2746, 0.4244], ["Si", 0.9727, 0.4853, 0.4303], ["Si", 0.2767, 0.7691, 0.4341], ["Si", 0.4685, 0.9894, 0.4299], ["Si", 0.7826, 0.2625, 0.4293], ["Si", 0.4859, 0.4842, 0.4244], ["Si", 0.7819, 0.7623, 0.4332], ["Si", 0.1231, 0.3784, 0.3901], ["Si", 0.3746, 0.1242, 0.382], ["Si", 0.1275, 0.8772, 0.393], ["Si", 0.3735, 0.6291, 0.3866], ["Si", 0.6302, 0.3678, 0.3882], ["Si", 0.8776, 0.1247, 0.3834], ["Si", 0.6267, 0.8761, 0.3942], ["Si", 0.873, 0.6237, 0.3854], ["Si", 0.0053, 0.2527, 0.3436], ["Si", 0.2446, 0.9965, 0.3437], ["Si", 0.0035, 0.7521, 0.3455], ["Si", 0.2475, 0.5016, 0.3445], ["Si", 0.5055, 0.2499, 0.3427], ["Si", 0.7454, 0.9973, 0.3448], ["Si", 0.5034, 0.7545, 0.3457], ["Si", 0.7478, 0.4979, 0.3436], ["Si", 0.125, 0.125, 0.3008], ["Si", 0.375, 0.375, 0.3008], ["Si", 0.125, 0.625, 0.3008], ["Si", 0.375, 0.875, 0.3008], ["Si", 0.625, 0.125, 0.3008], ["Si", 0.875, 0.375, 0.3008], ["Si", 0.625, 0.625, 0.3008], ["Si", 0.875, 0.875, 0.3008], ["Si", 0.0, 0.0, 0.2578], ["Si", 0.25, 0.25, 0.2578], ["Si", 0.0, 0.5, 0.2578], ["Si", 0.25, 0.75, 0.2578], ["Si", 0.5, 0.0, 0.2578], ["Si", 0.75, 0.25, 0.2578], ["Si", 0.5, 0.5, 0.2578], ["Si", 0.75, 0.75, 0.2578], ["Si", 0.125, 0.375, 0.2148], ["Si", 0.375, 0.125, 0.2148], ["Si", 0.125, 0.875, 0.2148], ["Si", 0.375, 0.625, 0.2148], ["Si", 0.625, 0.375, 0.2148], ["Si", 0.875, 0.125, 0.2148], ["Si", 0.625, 0.875, 0.2148], ["Si", 0.875, 0.625, 0.2148], ["Si", 0.0, 0.25, 0.1719], ["Si", 0.25, 0.0, 0.1719], ["Si", 0.0, 0.75, 0.1719], ["Si", 0.25, 0.5, 0.1719], ["Si", 0.5, 0.25, 0.1719], ["Si", 0.75, 0.0, 0.1719], ["Si", 0.5, 0.75, 0.1719], ["Si", 0.75, 0.5, 0.1719], ["Si", 0.125, 0.125, 0.1289], ["Si", 0.375, 0.375, 0.1289], ["Si", 0.125, 0.625, 0.1289], ["Si", 0.375, 0.875, 0.1289], ["Si", 0.625, 0.125, 0.1289], ["Si", 0.875, 0.375, 0.1289], ["Si", 0.625, 0.625, 0.1289], ["Si", 0.875, 0.875, 0.1289], ["Si", 0.0024, 0.9997, 0.0858], ["Si", 0.2461, 0.2509, 0.0824], ["Si", 0.002, 0.4988, 0.0848], ["Si", 0.2457, 0.75, 0.0869], ["Si", 0.495, 0.0115, 0.0846], ["Si", 0.7477, 0.2523, 0.0847], ["Si", 0.5086, 0.4929, 0.0865], ["Si", 0.748, 0.7484, 0.087], ["Si", 0.1235, 0.3785, 0.0364], ["Si", 0.3684, 0.1298, 0.0357], ["Si", 0.1158, 0.8663, 0.0418], ["Si", 0.3816, 0.6261, 0.049], ["Si", 0.6114, 0.359, 0.0393], ["Si", 0.8786, 0.1248, 0.0429], ["Si", 0.6257, 0.8829, 0.0467], ["Si", 0.8653, 0.6155, 0.044], ["Si", 0.9681, 0.2699, 0.9956], ["Si", 0.2646, 0.9649, 0.001], ["Si", 0.9662, 0.756, 0.0017], ["Si", 0.2839, 0.4955, 0.0023], ["Si", 0.4236, 0.2591, 0.977], ["Si", 0.7705, 0.9774, 0.0023], ["Si", 0.4831, 0.7736, 0.0076], ["Si", 0.7531, 0.4774, 0.9999], ["Ho", 0.1428, 0.2714, 0.9034], ["Si", 0.627, 0.0519, 0.6225], ["O", 0.3416, 0.9682, 0.8802], ["O", 0.2362, 0.3539, 0.7387], ["O", 0.4816, 0.0735, 0.4738], ["O", 0.5425, 0.235, 0.9452], ["Si", 0.5525, 0.8374, 0.7406], ["Ho", 0.5647, 0.3049, 0.6807], ["O", 0.5471, 0.3602, 0.6041], ["Ho", 0.3938, 0.7824, 0.8427], ["Ho", 0.3618, 0.4099, 0.815], ["O", 0.7435, 0.4014, 0.6715], ["Si", 0.2488, 0.3226, 0.6888], ["Ho", 0.5989, 0.6503, 0.5156], ["O", 0.9942, 0.4381, 0.5599], ["O", 0.2858, 0.8588, 0.6421], ["O", 0.8721, 0.5602, 0.7212], ["O", 0.7626, 0.1838, 0.4738], ["O", 0.9065, 0.5365, 0.6386], ["Si", 0.5679, 0.1772, 0.7891], ["O", 0.4212, 0.9035, 0.7265], ["O", 0.1757, 0.0448, 0.6059], ["Si", 0.4853, 0.6344, 0.6772], ["Si", 0.3828, 0.1562, 0.4997], ["Ho", 0.6697, 0.5168, 0.617], ["O", 0.9137, 0.2069, 0.5395], ["O", 0.3233, 0.6562, 0.8862], ["O", 0.7654, 0.7025, 0.4808], ["Ho", 0.7317, 0.7317, 0.9335], ["O", 0.4563, 0.261, 0.5277], ["Si", 0.2023, 0.9659, 0.9035], ["Si", 0.9621, 0.1268, 0.8092], ["O", 0.0902, 0.6627, 0.838], ["Si", 0.8604, 0.1121, 0.5041], ["O", 0.8757, 0.3739, 0.443], ["O", 0.9778, 0.0611, 0.4764], ["O", 0.8486, 0.6854, 0.8779], ["O", 0.0531, 0.4524, 0.897], ["O", 0.149, 0.2073, 0.6763], ["Ho", 0.4561, 0.5793, 0.9251], ["O", 0.304, 0.2597, 0.8533], ["Si", 0.4915, 0.2463, 0.5776], ["O", 0.3159, 0.6197, 0.8], ["O", 0.7927, 0.9997, 0.528], ["O", 0.6634, 0.1346, 0.6627], ["O", 0.3818, 0.3816, 0.4367], ["Ho", 0.6962, 0.7249, 0.8268], ["Ho", 0.1042, 0.8508, 0.5945], ["O", 0.0239, 0.9926, 0.8051], ["O", 0.6423, 0.1061, 0.8803], ["Si", 0.7681, 0.894, 0.5635], ["O", 0.125, 0.8446, 0.8911], ["Ho", 0.8864, 0.4935, 0.8646], ["O", 0.9188, 0.4765, 0.7963], ["O", 0.877, 0.7201, 0.788], ["O", 0.3755, 0.867, 0.9906], ["Ho", 0.0953, 0.5244, 0.615], ["O", 0.0834, 0.6007, 0.7588], ["O", 0.1478, 0.2494, 0.5595], ["Si", 0.2813, 0.9087, 0.7468], ["O", 0.2647, 0.846, 0.5556], ["O", 0.6881, 0.5257, 0.8271], ["O", 0.14, 0.0813, 0.8799], ["O", 0.5763, 0.7194, 0.8814], ["O", 0.4968, 0.9819, 0.6327], ["Si", 0.2326, 0.7528, 0.6738], ["O", 0.3759, 0.2446, 0.683], ["O", 0.5923, 0.1365, 0.5814], ["O", 0.7337, 0.3567, 0.8811], ["O", 0.5989, 0.2099, 0.7407], ["Ho", 0.2354, 0.0873, 0.8144], ["O", 0.7174, 0.5441, 0.9544], ["O", 0.9034, 0.1836, 0.7665], ["O", 0.6698, 0.9186, 0.7297], ["Ho", 0.7666, 0.0862, 0.7223], ["O", 0.7268, 0.0317, 0.9574], ["Si", 0.2612, 0.712, 0.5318], ["O", 0.5419, 0.5437, 0.466], ["O", 0.1977, 0.8131, 0.719], ["O", 0.2084, 0.9903, 0.9537], ["Ho", 0.3121, 0.0576, 0.6657], ["O", 0.0756, 0.2221, 0.8179], ["Si", 0.0049, 0.2916, 0.5666], ["Si", 0.627, 0.4105, 0.8503], ["Ho", 0.1341, 0.637, 0.911], ["Ho", 0.0503, 0.3495, 0.7658], ["O", 0.9225, 0.1104, 0.6795], ["Ho", 0.4495, 0.8246, 0.5917], ["Si", 0.0013, 0.2238, 0.6656], ["O", 0.85, 0.8517, 0.9857], ["O", 0.9819, 0.2729, 0.6176], ["Si", 0.8726, 0.4652, 0.6816], ["O", 0.2157, 0.4274, 0.6552], ["O", 0.3591, 0.1996, 0.6003], ["O", 0.1145, 0.7075, 0.6463], ["O", 0.5464, 0.7187, 0.9651], ["O", 0.8959, 0.8103, 0.5667], ["O", 0.9998, 0.6941, 0.9571], ["O", 0.5359, 0.677, 0.6301], ["Ho", 0.7395, 0.215, 0.9347], ["O", 0.741, 0.9627, 0.6092], ["O", 0.9928, 0.2183, 0.948], ["Si", 0.2405, 0.1413, 0.5741], ["O", 0.3372, 0.6505, 0.6799], ["O", 0.5744, 0.3108, 0.8146], ["O", 0.7303, 0.56, 0.5553], ["O", 0.2357, 0.7165, 0.4813], ["O", 0.1369, 0.6572, 0.5576], ["O", 0.4945, 0.4434, 0.8718], ["Si", 0.7379, 0.051, 0.8467], ["Si", 0.9319, 0.5989, 0.7663], ["O", 0.5416, 0.8012, 0.7908], ["O", 0.4006, 0.41, 0.9823], ["O", 0.4407, 0.1203, 0.8049], ["O", 0.3802, 0.8747, 0.4458], ["O", 0.274, 0.8873, 0.797], ["O", 0.8817, 0.8723, 0.4414], ["O", 0.8441, 0.3589, 0.9831], ["O", 0.2711, 0.2074, 0.4708], ["O", 0.6343, 0.8256, 0.5549], ["O", 0.7771, 0.9084, 0.8492], ["O", 0.6819, 0.0833, 0.7997], ["O", 0.2418, 0.0479, 0.7364], ["O", 0.2595, 0.57, 0.9586], ["O", 0.8661, 0.131, 0.8496], ["Ho", 0.9123, 0.6144, 0.5278], ["O", 0.0034, 0.5578, 0.4732], ["Si", 0.1695, 0.5919, 0.8024], ["O", 0.1693, 0.4458, 0.8138], ["Ho", 0.442, 0.1536, 0.8887], ["O", 0.3155, 0.228, 0.9398], ["O", 0.5223, 0.4943, 0.6803], ["O", 0.3075, 0.075, 0.5345], ["Ho", 0.9761, 0.8291, 0.8419], ["O", 0.4003, 0.6661, 0.5439], ["O", 0.9713, 0.3534, 0.6947], ["O", 0.5551, 0.7098, 0.7138]]}, "definitions": "The barrier for holes is the channel's valence edge less the insulator's, and that for electrons is the insulator's conduction edge less the channel's. By our own rule, the glass's valence edge passes over one filled level for every 20 anions, which in oxides usually puts it 0.2 to 0.7 eV under the highest, and with nitrogen can put it further. Its conduction edge passes over up to as many empty levels that are spread over fewer than ten atoms.", "run_times": ["r²SCAN and HSE06 on the channel's crystal in our DFT code (8 atoms): 26 s on 16 vCPUs (Intel Xeon).", "melt, quench and vibrations of the glass with PET-MAD, 6 runs (110 atoms): 1,459 to 1,512 s each on 4 vCPUs (AMD EPYC).", "r²SCAN relaxation of the glass in our DFT code, 6 runs (110 atoms): 157 to 407 s each on 16 vCPUs (AMD EPYC, Intel Xeon).", "levels of the glass in our DFT code, once with HSE06 and twice with dielectric-dependent PBE0, 6 runs (110 atoms): 217 to 561 s each on 16 vCPUs (AMD EPYC, Intel Xeon).", "melt and quench of the insulator on the channel with PET-MAD, 10 runs (225 atoms): 557 to 1,465 s each on 16 vCPUs (AMD EPYC, Intel Xeon).", "r²SCAN relaxation of the stack in our DFT code, 10 runs (225 atoms): 136 to 339 s each on 16 vCPUs (AMD EPYC, Intel Xeon)."]}